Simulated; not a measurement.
{"formula": "Ag4Au3", "space_group": "C2/m", "property": "plasma frequency and Fermi velocity", "method": {"name": "r²SCAN", "program": "The DFT code and BoltzTraP2 26.3.1", "known_error": "In our tests on 28 metals, its plasma frequencies missed the measured ones by 13% in the median and were mostly too high, most of all in the magnets Fe and FeSn, at 1.7 and 2.6 times the measured."}, "notes": ["BoltzTraP2 interpolated the bands from 1224 irreducible k-points. The sums over the Fermi surface are at 300 K, without spin–orbit coupling. The plasma frequency is Drude's, unscreened. All electrons are taken to have one mean free path λ, which isn't calculated. Correlations that make electrons heavier are left out."], "caution": "The crystal's structure or ground state is in some doubt; see the notes after the results.", "structure": {"cell": {"a": 13.934, "b": 2.83, "c": 7.072, "beta": 116.65}, "sites": [["Ag", "4i", 0.0785, 0, 0.7029], ["Ag", "4i", 0.367, 0, 0.6012], ["Au", "2a", 0, 0, 0], ["Au", "4i", 0.2231, 0, 0.1551]], "relaxed_in": "r²SCAN", "starting_structure": "a calculated one from the Alexandria database"}, "values": {"plasma_frequency_eV": 7.44, "rms_fermi_velocity_1e5_m_per_s": 12.3, "resistivity_times_mean_free_path_1e-16_ohm_m2": 11.4, "lowest_plasma_frequency_eV": 6.88, "highest_plasma_frequency_eV": 7.95, "resistivity_times_mean_free_path_along_best_axis_1e-16_ohm_m2": 9.78, "resistivity_times_mean_free_path_along_worst_axis_1e-16_ohm_m2": 13.3}, "ground_state": {"method": "r²SCAN", "program": "dft", "energy_above_hull_meV_per_atom": 54, "magnetic_order": "none"}, "notes_on_the_results": {"notes": ["The plasma frequency is 7.95 eV along b, 7.44 at 6° from the normal to the bc plane and 6.88 at 6° from c, with a root mean square of 7.44. On their own k-mesh, these sums have 0.25 states per eV and atom at the Fermi level.", "The resistivity times λ is 9.78 × 10⁻¹⁶ Ω m² along b, 11.8 at 5° from the normal to the bc plane and 13.3 at 5° from c, with a harmonic mean of 11.4.", "The remaining notes are on the crystal's structure and ground state.", "The crystal lies 54 meV per atom above another structure of this formula, one from Alexandria in space group Immm."]}, "run_times": {"this_property": ["r²SCAN single point with band energies, 6 runs (7 atoms, 432 k-points): from 11 s (bands at 463 k-points) to 27 s (bands at 320 k-points) on 16 vCPUs (Intel Xeon), summing to 1.7 min.", "BoltzTraP2, band interpolation and Boltzmann transport, 3 runs (7 atoms, 7 bands): from 13 s (463 irreducible k-points) to 25 s (1,224 irreducible k-points) on 4 vCPUs (AMD EPYC), summing to 61 s.", "Together these used 32 vCPU-minutes."]}}